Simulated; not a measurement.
{"formula": "Ca2PdCu3Sn4", "space_group": "P-4m2", "property": "orbital make-up of the electronic states", "method": {"name": "r²SCAN, with Löwdin's projections of the states", "program": "our DFT code", "known_error": "In our tests on 61 crystals, our DFT code and VASP agreed within 0.05 eV on a centre and 1 point on a share nine times in ten, but another choice of orbitals often changes a share by 10 to 60% of itself, and typically moves a centre by 0.1 eV, or by 0.3 for an early metal's d and 0.7 for a metal's p."}, "notes": ["Our DFT code projects the states on free atoms' orbitals, made orthogonal by Löwdin's method, and our own script averages over energy, so counts and shares are approximate.", "A shell's centre is the mean energy of the middle 80% of its filled states, over all its element's atoms, and its marks are the means around their 10% and 90% points. Its count includes its share of the bonds, so a formally empty shell has one too.", "Energies are from the Fermi level, and states are counted down to −12 eV, or −17 for Sn 5s and Sn 5p. A shell may have gaps between its marks, so its centre is a mean and needn't be a level. Weight in a distant band can pull a mark far out, and the centre too.", "Densities of states are of both spins, and are converged to about 5%, except beside narrow peaks and in dips. Those at the Fermi level are averaged over about 0.1 eV, so beside a steep edge they take in its tail.", "The rest of the states lies in shells that aren't named, such as most elements' outer s, or in no orbital, as between the atoms. Most metals' empty p shells aren't projected on, so their neighbours' counts and shares take in part of that weight.", "The empty d shell of Ca is projected on for the shares, and not for the counts.", "The d shell of Ca is wide enough to take in part of the neighbours' states, so its weight at the Fermi level can be too high.", "These states are calculated without spin–orbit coupling, which would split Sn 5p."], "values": {"filled_shells": {"Pd 4d": {"electrons_per_atom": 9.4, "centre_eV": -3.35, "lower_mark_eV": -4.5, "upper_mark_eV": -1.9}, "Cu 3d": {"electrons_per_atom": 9.8, "centre_eV": -3.33, "lower_mark_eV": -4.1, "upper_mark_eV": -2.5}, "Sn 5s": {"electrons_per_atom": 1.6, "centre_eV": -7.52, "lower_mark_eV": -9.7, "upper_mark_eV": -2.2}, "Sn 5p": {"electrons_per_atom": 3.3, "centre_eV": -2.87, "lower_mark_eV": -5.9, "upper_mark_eV": -0.5}}, "states_at_the_fermi_level_per_eV_per_atom": 0.42, "mean_states_per_eV_per_atom_in_ranges_from_the_fermi_level": {"−1.5 to 0 eV": 0.46, "−0.3 to 0 eV": 0.43, "0 to 0.3 eV": 0.39, "0 to 1.5 eV": 0.32}, "shares_at_the_fermi_level_percent": {"Sn 5p": 49, "Ca 3d": 18, "Cu 3d": 8, "Pd 4d": 7, "Sn 5s": 7, "the rest": 11}, "states_at_the_fermi_level_per_eV_per_atom_of_its_element": {"Ca 3d": 0.37, "Pd 4d": 0.31, "Cu 3d": 0.12, "Sn 5s": 0.073, "Sn 5p": 0.52}}, "structure": {"cell": {"a": 4.481, "c": 10.666}, "sites": [["Ca", "2g", 0, 0.5, 0.2396], ["Pd", "1a", 0, 0, 0], ["Cu", "1b", 0.5, 0.5, 0], ["Cu", "2g", 0, 0.5, 0.6343], ["Sn", "1c", 0.5, 0.5, 0.5], ["Sn", "1d", 0, 0, 0.5], ["Sn", "2g", 0, 0.5, 0.8715]], "relaxed_in": "r²SCAN", "starting_structure": "a calculated one from the Alexandria database"}, "ground_state": {"method": "r²SCAN", "program": "our DFT code", "energy_above_hull_meV_per_atom": 47, "magnetic_order": "none"}, "notes_on_the_results": {"notes": ["Within 1.5 eV of the Fermi level the density of states, per eV and atom and averaged over about 0.1 eV, is highest (0.53) at the lower end of that range. Within 1.5 eV of the Fermi level it is lowest (0.21) at +1.30 eV."]}, "run_times": {"this_property": ["Our DFT code, r²SCAN single point with density of states, 2 runs (10 atoms, 256 k-points, 1,575-point k-mesh for the density of states): 36 s each on 16 vCPUs (AMD EPYC).", "Of these, the runs added for the analysis of the shells (methods run: r²SCAN) used 9.6 vCPU-minutes.", "Of these, the runs added for the analysis of the Fermi level (methods run: r²SCAN) used 9.6 vCPU-minutes.", "A calculation may also rest on runs that weren't added for it."]}}